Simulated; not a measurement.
{"formula": "Cu2SnTe2", "space_group": "C2/c", "property": "refractive index and optical absorption", "method": {"name": "r²SCAN+rVV10 by independent particles, moved to HSE06's gap, without excitons, local fields, phonons or spin–orbit coupling", "program": "dft", "known_error": "In our tests on 54 crystals with direct gaps over 1.2 eV, it missed the refractive index measured below the gap by 3% on average, while Abbe numbers were about a quarter too high, and absorption near the edge was often only half the measured."}, "notes": ["Local fields would lower the index and the absorption most for light polarised perpendicular to its layers. In our tests on four layered semiconductors, that index less the one within the layers was 0.2 to 0.6 too high, so a large birefringence may be half the real one, and a small one many times too small or of the wrong sign. If p, d or f levels of Te form a band edge, spin–orbit coupling mixes them, which can brighten a weak or forbidden transition, though not one that parity forbids, and can shrink the spread between polarisations.", "The onsets share the error of HSE06's gap. In our tests on 80 compounds of Cu or Ag, HSE06 missed the measured gap by 0.35 eV on average, and was usually too narrow.", "Coordinates of k are in the reciprocal axes of the conventional cell.", "The remaining notes are on the crystal's structure and ground state.", "r²SCAN+rVV10 puts Cu's and Ag's filled d levels too high, so such a compound's gap is typically 0.6 to 1.1 eV too narrow, and can close."], "values": {"refractive_index_at_long_wavelengths": 4.71, "electronic_permittivity": 22.8, "refractive_index_at_589_nm": 3.68, "refractive_index_at_589_nm_by_polarisation": {"at 10° from c": 2.6, "nearly perpendicular to the bc plane": 3.24, "along b": 5.2}, "birefringence_at_long_wavelengths": 1.98, "birefringence_at_589_nm": 2.602, "abbe_number": null, "onset_of_direct_absorption_at_1_per_μm_eV": 0.61, "onset_above_band_gap_eV": 0.24, "onset_of_direct_absorption_at_10_per_μm_eV": 0.95, "direct_absorption_at_589_nm_per_μm": 47, "efficiency_of_an_ideal_solar_cell_0.5_μm_thick_by_direct_absorption_percent": 7.9}, "structure": {"cell": {"a": 8.28, "b": 13.012, "c": 6.256, "beta": 129.57}, "sites": [["Cu", "8f", 0.1658, 0.0321, 0.0598], ["Sn", "4e", 0, 0.393, 0.25], ["Te", "4e", 0, 0.13, 0.25], ["Te", "4e", 0, 0.6313, 0.25]], "relaxed_in": "r²SCAN+rVV10", "starting_structure": "a calculated one from the Alexandria database"}, "ground_state": {"method": "r²SCAN+rVV10", "program": "dft", "energy_above_hull_meV_per_atom": 116, "magnetic_order": "none"}, "notes_on_the_results": {"notes": ["Every transition is moved up by 0.13 eV, which makes the least direct gap 0.49 eV, as in HSE06. The band gap in HSE06 is 0.38 eV, and without phonons nothing is absorbed between the two.", "The transition across r²SCAN+rVV10's least direct gap, at a point near k = (0.11, 0, 0.41), is forbidden or nearly so: its Kane energy 2|p|²/m is under 0.01 eV. The first transition at that point whose mean Kane energy is 1 eV or more lies 0.21 eV higher.", "Some polarisation reaches 1 per μm at 0.59 eV, and at 1.19 eV all of them do, a spread of 0.60 eV. The first polarisation lies at 24° from c and the last along b, 90° apart.", "Up to 7 eV, the mean ε₂, smoothed by 0.1 eV, has peaks of 29 at 1.5 eV and 18 at 2.6 eV.", "Light of 589 nm lies above the direct gap, so the index there is the real part of a complex one, which we haven't tested and which can change fast with the wavelength. The mean index doesn't rise from 656 nm to 486, where it is 3.78 and 3.57, so it has no Abbe number.", "The mean indices, the absorption, its onsets and the efficiency are from n and k averaged over the three principal polarisations, whose permittivities are the eigenvalues of the complex tensor. The electronic permittivity is the mean of those eigenvalues in the static limit, and so needn't be the mean index squared. At 589 nm the three polarisations have indices of 2.60, 3.24 and 5.20, and coefficients 4πk/λ of 65, 54 and 23 per μm. The onsets that are given for single polarisations are for linear ones, which needn't be these. Where the polarisations differ much, a real film or powder can be far from their mean, depending on its grains' size and orientation. Strong transitions at lower photon energies push at least one polarisation's ε₁ near or below zero there. Local fields and those transitions' lifetimes would move and weaken that resonance, so the values at this wavelength are only rough.", "Sunlight (AM1.5G) offers 67.2 mA/cm² above the band gap of 0.38 eV, of which a film 500 nm thick on a mirror, with no reflection at its front, absorbs 62.1 by direct transitions. With only the radiative loss of a perfect absorber with that gap, a film's efficiency would be 7.9%."]}, "run_times": {"this_property": ["HSE06 single point with band energies, 3 runs (10 atoms, 60 k-points): from 29 s (bands at 8 k-points) to 40 s (bands at 15 k-points) on 16 vCPUs (AMD EPYC), summing to 1.7 min.", "HSE06 single point (10 atoms, 60 k-points): 23 s on 16 vCPUs (AMD EPYC).", "r²SCAN+rVV10 single point with independent-particle optics (10 atoms, 144 k-points, 36-point k-mesh for the optics, 132 bands, k·p interpolation between the k-points): 97 s on 4 vCPUs (AMD EPYC).", "r²SCAN+rVV10 single point with independent-particle optics (10 atoms, 144 k-points, 1 k-point for the optics, 14 empty bands): 20 s on 16 vCPUs (AMD EPYC).", "Together these used 45 vCPU-minutes."]}}